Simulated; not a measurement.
{"formula": "FeH3", "space_group": "Pm-3m", "property": "plasma frequency and Fermi velocity", "method": {"name": "r²SCAN", "program": "The DFT code and BoltzTraP2 26.3.1", "known_error": "In our tests on 28 metals, its plasma frequencies missed the measured ones by 13% in the median and were mostly too high, most of all in the magnets Fe and FeSn, at 1.7 and 2.6 times the measured."}, "notes": ["BoltzTraP2 interpolated the bands from 469 irreducible k-points. The sums over the Fermi surface are at 300 K, without spin–orbit coupling, averaged over magnetic domains. The plasma frequency is Drude's, unscreened. All electrons are taken to have one mean free path λ, which isn't calculated. Correlations that make electrons heavier are left out.", "These are the figures of the magnetic order that is given, and can change much with that order.", "The remaining notes are on the crystal's structure and ground state.", "r²SCAN can give a metal moments that are too large, or that the real one lacks, and can choose the wrong order."], "caution": "The crystal's structure or ground state is in some doubt; see the notes after the results.", "values": {"plasma_frequency_eV": 5.28, "rms_fermi_velocity_1e5_m_per_s": 4.1, "resistivity_times_mean_free_path_1e-16_ohm_m2": 7.41}, "structure": {"cell": {"a": 2.664}, "sites": [["Fe", "1a", 0, 0, 0], ["H", "3c", 0, 0.5, 0.5]], "relaxed_in": "r²SCAN", "starting_structure": "a calculated one from the Open Quantum Materials Database"}, "ground_state": {"method": "r²SCAN", "program": "dft", "energy_above_hull_meV_per_atom": 391, "magnetic_order": "antiferromagnetic"}, "notes_on_the_results": {"notes": ["On their own k-mesh, these sums have 0.30 states per eV and atom at the Fermi level.", "The remaining notes are on the crystal's structure and ground state.", "In its magnetic order, a distortion strains the crystal by up to 1.6%, which is averaged out in the structure that is given."]}, "run_times": {"this_property": ["r²SCAN single point with band energies, 3 runs (8 atoms, 2,106 k-points, spin-polarised): from 6 s (bands at 469 k-points) to 7 s (bands at 320 k-points) on 16 vCPUs (AMD EPYC), summing to 20 s.", "BoltzTraP2, band interpolation and Boltzmann transport, 2 runs (8 atoms, 8 bands): 11 s (184 irreducible k-points) and 11 s (469 irreducible k-points) on 4 vCPUs (AMD EPYC).", "Together these used 6.8 vCPU-minutes."]}}